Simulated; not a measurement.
{"formula": "FeGeOTe", "space_group": "Pbcm", "property": "effective masses", "method": {"name": "r²SCAN+rVV10 without spin–orbit coupling or phonons, as the bare bands' conductivity masses, averaged over each edge's carriers at 300 K", "program": "The DFT code and BoltzTraP2 26.3.1", "known_error": "We have no test on magnets, whose masses depend strongly on the functional."}, "notes": ["The layers lie in the bc plane.", "A carrier's mass is the harmonic mean over directions.", "The distance to the next band is the least at one k-point, among the states within 0.1 eV of the edge.", "Spin–orbit coupling on its heavy atoms can change the masses markedly.", "The moments are held in their order, which a real crystal may have lost at 300 K. Another order, even of nearly the same energy, can halve or double a heavy mass.", "Values are capped at 50 mₑ. A heavier mass is only rough, and the interpolation's noise can make it far too light.", "Coordinates of k are in the reciprocal axes of the conventional cell.", "The remaining notes are on the crystal's structure and ground state.", "The crystal's relaxation began in space group Pca2_1 with 16 atoms in the primitive cell, and ended within 0.03 Å of the higher symmetry of space group Pbcm.", "Without a U, the gap in r²SCAN+rVV10 of a compound with moments on an open d shell can be several times too narrow.", "r²SCAN+rVV10 can choose the wrong magnetic order, or give one to a crystal that really has none."], "caution": "Some of these results are doubtful; see the notes after them.", "values": {"electron_mass_mₑ": 2.2, "electron_masses_by_direction_mₑ": {"along b": 1.4, "along c": 1.6, "along a": "over 50"}, "electron_mass_within_layers_mₑ": 1.5, "electron_density_of_states_mass_mₑ": 3.6, "effective_density_of_conduction_states_at_300_K_per_cm3": 1.7e+20, "conduction_bottom_at": "zone-boundary point k = (0.5, 0, 0.5)", "distance_to_the_next_conduction_band_of_its_spin_eV": 0.11, "hole_mass_mₑ": 0.25, "hole_masses_by_direction_mₑ": {"along c": 0.11, "along b": 0.49, "along a": 2.0}, "hole_mass_within_layers_mₑ": 0.18, "hole_density_of_states_mass_mₑ": 1.2, "effective_density_of_valence_states_at_300_K_per_cm3": 3.2e+19, "valence_top_at": "near k = (0.5, 0.43, 0.43)", "distance_to_the_next_valence_band_of_its_spin_eV": 0.05}, "structure": {"cell": {"a": 8.702, "b": 5.865, "c": 5.762}, "sites": [["Fe", "4c", 0.0437, 0.25, 0], ["Ge", "4d", 0.2893, 0.5616, 0.25], ["O", "4d", 0.0604, 0.5595, 0.25], ["Te", "4d", 0.3092, 0.0365, 0.25]], "relaxed_in": "r²SCAN+rVV10", "starting_structure": "a calculated one from the Open Quantum Materials Database"}, "ground_state": {"method": "r²SCAN+rVV10", "program": "dft", "energy_above_hull_meV_per_atom": 275, "magnetic_order": "antiferromagnetic"}, "notes_on_the_results": {"notes": ["Electrons, whose edge lies at the zone-boundary point k = (0.5, 0, 0.5): 1.35 mₑ along b, 1.62 along c and 64 along a, with a harmonic mean of 2.19. Within the layers the mass runs from 1.35 mₑ along b to 1.62 along c, with a harmonic mean of 1.47. Their density-of-states mass, with all bands and valleys, is 3.63 mₑ. At the edge's own wavevector, the next band of its spin lies 0.51 eV higher. Among the states within 0.1 eV of the edge, that vertical distance falls to about 0.11 eV.", "HSE06 puts the conduction bottom near k = (0.44, 0.48, 0.44), so the electrons' masses may differ from these.", "The gap of these bands, 0.23 eV, is well under HSE06's, 0.84, but HSE06 can overstate the gaps of such compounds, so either may be the nearer.", "The real crystal may be a metal, without these band edges.", "The remaining notes are on the crystal's structure and ground state.", "Started from a learned potential's guess instead, DFT relaxes the crystal into another form, with space group Pca2_1 and 19.49 Å³ per atom, which is 55 meV per atom lower, and which the energy above the hull doesn't count.", "Another structure of this formula, one from OQMD in space group Pnma, lies 41 meV per atom below the crystal."]}, "run_times": {"this_property": ["r²SCAN+rVV10 single point with band energies, 7 runs (16 atoms, 150 k-points, spin-polarised): from 43 s (bands at 2 k-points) to 3.8 min (bands at 283 k-points) on 16 vCPUs (Intel Xeon), summing to 15 min.", "BoltzTraP2, band interpolation and Boltzmann transport (16 atoms, 16 bands, 760 irreducible k-points): 51 s on 4 vCPUs (AMD EPYC).", "Together these used 4.1 vCPU-hours."]}}